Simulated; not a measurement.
{"formula": "SrCaAgZn", "space_group": "F-43m", "property": "optical response and colour of a metal", "method": {"name": "r²SCAN", "program": "dft", "known_error": "In our tests on 21 metals, its reflectance near 633 nm missed the measured one by 4 percentage points in the median, but by 19 to 28 in copper, TiN and AuAl₂, and in an earlier test by 38 in VN."}, "notes": ["The spectrum is that of independent particles, without local fields or spin–orbit coupling. The free electrons' damping isn't calculated, but taken as 0.1 eV. The transitions between bands are smeared by 0.1 eV, and their lifetimes, which would smooth peaks and dips, are left out.", "A reflectance is a flat surface's at normal incidence, and the colour is that of its mirror reflection in daylight. They and ε are means over polarisations. The film is free-standing and has that mean ε, and the sunlight is AM1.5G. The sphere is far smaller than the wavelength, and a value for a range is a mean over photon energy. The dip is the lowest clear local minimum from 390 to 750 nm, and its place is only rough.", "r²SCAN puts the filled d bands of Ag too high, so any transitions from them begin too low, in a true metal by some tenths of an eV.", "The lowest plasmon is taken as the first energy at which ε₁ rises through zero with an ε₂ under 2, or under 5 if that zero is sharp. The strongest peak of energy loss can lie far higher."], "structure": {"cell": {"a": 7.575}, "sites": [["Sr", "4a", 0, 0, 0], ["Ca", "4b", 0.5, 0.5, 0.5], ["Ag", "4c", 0.25, 0.25, 0.25], ["Zn", "4d", 0.75, 0.75, 0.75]], "relaxed_in": "r²SCAN", "starting_structure": "a calculated one from the Alexandria database"}, "values": {"unscreened_plasma_energy_of_free_electrons_eV": 5.34, "lowest_plasmon_eV": 4.21, "interband_onset_eV": null, "width_of_clear_window_above_plasmon_eV": 0.0, "reflectance_percent": {"450 nm": 50, "550 nm": 34, "633 nm": 52, "650 nm": 57}, "permittivity_at_633_nm": {"ε1": -3.3, "ε2": 4.3}, "dip_in_reflectance": {"wavelength_nm": 560, "reflectance_percent": 33}, "interband_ε2": {"0.5 eV": 57, "0.75 eV": 13, "1 eV": 6.0, "1.25 eV": 4.2, "1.5 eV": 3.6, "2 eV": 4.0, "3 eV": 6.8, "5 eV": 3.9}, "plasmonic_quality_−ε1/ε2_at_633_nm": 0.77, "colour_CIELAB": {"L*": 68, "a*": 13, "b*": -12, "C*": 17}, "sunlight_absorbed_by_an_opaque_piece_percent": 32, "daylight_through_a_10_nm_film_percent": 53, "absorption_of_a_small_sphere_in_water_um2_per_um3": {"400 to 700 nm": 36, "700 to 1350 nm": 7.2}, "mean_interband_ε2_from_800_to_2500_nm": 11}, "ground_state": {"method": "r²SCAN", "program": "dft", "energy_above_hull_meV_per_atom": 79, "magnetic_order": "none"}, "notes_on_the_results": {"notes": ["The mean ε₁ first rises through zero at 2.20 eV, but with an ε₂ of 5.9 that is too damped to count as a plasmon. The lowest zero that is sharp, or has little loss, is the plasmon at 4.21 eV.", "Up to 8 eV, the mean ε₂ of the transitions between bands has local peaks of 9.7 at 2.6 eV, 5.5 at 4.7 eV and 2.8 at 6.6 eV. It is already over 1 at 0.3 eV, the lowest energy that is looked at, so no onset is given. It is over 1 at the plasmon, so no clear window, in which it would stay under 1, opens there.", "Between 0.5 and 5 eV, a small sphere of it in water absorbs with its most prominent peak at 3.74 eV, where its cross-section for each volume is 107 μm² per μm³ and ε is −2.1 + 3.2i. The sphere's plasmon needs ε₁ near −3.5 and a small ε₂."]}, "run_times": {"this_property": ["r²SCAN single point with independent-particle optics (4 atoms, 8×8×8 k-mesh, 68 bands, k·p interpolation between the k-points): 25 s on 4 vCPUs (Intel Xeon)."]}}